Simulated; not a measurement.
{"formula": "IrSe2", "space_group": "Pnma", "property": "electric field gradients and quadrupole couplings", "method": {"name": "r²SCAN", "program": "dft", "known_error": "These runs use's own PAW data, which differ from the ground state's."}, "notes": ["The gradients are for atoms at rest. Vzz is the tensor's principal value of largest size. A coupling is the size of eQVzz/h, for the isotope's tabulated quadrupole moment Q (Stone, IAEA, INDC(NDS)-0833, 2021). A site's number counts its element's sites in the structure's order.", "Spin–orbit coupling is left out, which can move the gradients at and beside Ir. In our tests it moved some heavy elements' by next to nothing, and Bi's in Bi₂Se₃ by over half.", "The remaining notes are on the crystal's structure and ground state.", "A crystal with this formula and space group has been made, but this one began from another, predicted structure, and needn't have the same arrangement of atoms."], "caution": "Some of these results are doubtful; see the notes after them.", "structure": {"cell": {"a": 12.444, "b": 3.746, "c": 5.115}, "sites": [["Ir", "4c", 0.1348, 0.25, 0.0278], ["Se", "4c", 0.3088, 0.25, 0.8066], ["Se", "4c", 0.4475, 0.25, 0.2707]], "relaxed_in": "r²SCAN", "starting_structure": "a calculated one from the Alexandria database"}, "values": {"sites": {"Ir": {"Vzz_1e21_V_per_m2": 11.3, "asymmetry": 0.68, "Vzz_axis": "at 39° to its shortest bond (to Se)", "isotope": "191Ir", "quadrupole_coupling_size_MHz": 222, "highest_NQR_line_MHz": 120}, "Se1": {"Vzz_1e21_V_per_m2": -4.8, "asymmetry": 0.89}, "Se2": {"Vzz_1e21_V_per_m2": 14.7, "asymmetry": 0.34}}}, "ground_state": {"method": "r²SCAN", "program": "dft", "energy_above_hull_meV_per_atom": 33, "magnetic_order": "none"}, "notes_on_the_results": {"notes": ["By Löwdin's projections in the DFT code, Ir's d orbitals hold 7.91 electrons, and dxy + dx²−y² − (dxz + dyz)/2 − dz² is +0.01, with z along the axis of Vzz. These counts move charge from anions to cations, so they compare only between sites with like neighbours, and to about 0.03 electron. A positive imbalance makes Vzz more positive, but uneven p orbitals, which aren't counted, often outweigh it.", "The gradient at Ir is less sure than the known error says.", "At Se1 and Se2, a coarser mesh of k-points may change the gradient by up to a quarter, or by 0.04 × 10²¹ V/m² where it is small.", "Where the asymmetry is near 1, Vzz's sign and axis say little.", "The remaining notes are on the crystal's structure and ground state.", "The crystal lies 33 meV per atom above another structure of this formula, a measured one (COD 9009096) in space group Pnma too but with its atoms arranged differently."]}, "run_times": {"this_property": ["r²SCAN single point with electric field gradients (12 atoms, 800 k-points): 2.0 min on 4 vCPUs (Intel Xeon).", "r²SCAN single point with electric field gradients on a coarser k-mesh as a check (12 atoms, 360 k-points): 31 s on 4 vCPUs (Intel Xeon).", "r²SCAN single point (12 atoms, 360 k-points): 49 s on 4 vCPUs (AMD EPYC).", "Together these used 13 vCPU-minutes."]}}